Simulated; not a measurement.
{"formula": "TiV2PtN", "space_group": "P4/mmm", "property": "Bader charges", "method": {"name": "r²SCAN, with Bader's analysis of the density", "program": "our DFT code", "known_error": "In our tests on over 100 crystals, our DFT code's and VASP's mean charges of an element differed by 0.01 e in the median, and by about 0.3 e at most, in perchlorates, where our DFT code's match a calculation with all the electrons."}, "notes": ["Sites are numbered by element in the order of the structure's list, and are given only where an element's atoms differ by 0.05 e or more.", "A range is over the atoms of one site, which the magnetic order or its distortion makes unlike.", "A Bader charge is not an oxidation state: in a salt it's usually smaller, and in an alloy it also counts how the atoms share the space.", "Our own script averages the atoms' charges, and gives any maximum of the density on a bond between two like atoms of a non-metal or metalloid to those atoms.", "Electrons between the atoms, as in an electride, count as an atom's unless the density has a maximum there.", "The values leave out spin–orbit coupling.", "The remaining notes are on the crystal's structure and ground state.", "r²SCAN can give a metal moments that are too large, or that the real one lacks, and can choose the wrong order."], "caution": "The crystal's structure or ground state is in some doubt; see the notes after the results.", "values": {"mean_charges_e": {"Ti": 1.59, "V": 1.21, "Pt": -2.13, "N": -1.88}, "charges_of_unlike_sites_e": {"Pt": {"from": -2.16, "to": -2.11}}, "mean_basin_volumes_Å3": {"Ti": 9.0, "V": 9.9, "Pt": 24.9, "N": 9.9}}, "structure": {"cell": {"a": 3.931, "c": 4.123}, "sites": [["Ti", "1a", 0, 0, 0], ["V", "2e", 0, 0.5, 0.5], ["Pt", "1c", 0.5, 0.5, 0], ["N", "1b", 0, 0, 0.5]], "relaxed_in": "r²SCAN", "starting_structure": "a calculated one from the Alexandria database"}, "ground_state": {"method": "r²SCAN", "program": "our DFT code", "energy_above_hull_meV_per_atom": 0, "magnetic_order": "antiferromagnetic"}, "notes_on_the_results": {"notes": ["The remaining notes are on the crystal's structure and ground state.", "In its magnetic order, a distortion shifts atoms by up to 0.02 Å, which is averaged out in the structure that is given."]}, "run_times": {"this_property": ["Our DFT code, r²SCAN single point with Bader charges (20 atoms, 350 k-points, spin-polarised): 23 s on 16 vCPUs (AMD EPYC)."]}}